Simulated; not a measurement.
{"formula": "RhPd4Ag", "space_group": "Fddd", "property": "relaxed structure and formation energy", "method": {"name": "r²SCAN", "program": "dft", "known_error": "On alloys and other crystals with few anions or none in our tests, it missed measured formation enthalpies by 0.05 eV per atom and volumes by 1.5% on average. Its competing phases and elements may have used any of our builds. Put on one zero, their energies agreed within 0.13 meV per atom in nine of ten, but about one magnetic run in fifty ended in another state."}, "notes": ["A learned potential took the relaxation's first steps, and DFT finished it. No distortion of lower symmetry was looked for, except any that an order of spins or orbitals brings, so the crystal may be unstable against one.", "The hull is built from a list of measured and predicted phases of these elements, in the same method. Most of those were relaxed by a learned potential and then loosely by DFT, which in a few left the potential's cell as it was.", "In our tests the cohesive energies of 22 transition metals missed by 0.4 eV per atom on average, and a compound carries its elements' errors in proportion.", "The states at the Fermi level are averaged over about 0.1 eV.", "A label such as Pd1 counts that element's sites, in the structure's order.", "The formation energy is relative to fcc Rh, fcc Pd (ferromagnetic in r²SCAN, unlike the real metal; the moments lower that metal by about 10 meV per Pd atom) and fcc Ag.", "Our list of phases has no other structure of this formula, so none was compared.", "The calculation leaves out spin–orbit coupling, which is strong on Rh, and can change or remove the moments, and with them the order and any gap.", "r²SCAN can give a metal moments that are too large, or that the real one lacks, and can choose the wrong order."], "values": {"formation_energy_eV_per_atom": 0.049, "energy_above_hull_meV_per_atom": 75, "cohesive_energy_eV_per_atom": 4.07, "band_gap_eV": 0.0, "states_at_fermi_level_per_eV_per_atom": 0.71, "unenhanced_sommerfeld_coefficient_mJ_per_K2_per_mol_of_atoms": 1.67, "density_g_per_cm3": 11.63, "volume_Å3_per_atom": 15.15, "magnetic_order": "ferromagnetic", "kind_of_order_is_decided_in_this_method": true, "net_moment_μB_per_formula_unit": 2.54, "dimensions_of_bonding": 3, "is_polar": false, "nearest_neighbours_Å": {"Rh–Pd": 2.74, "Pd–Ag": 2.76}, "neighbours": {"Rh": "10 Pd (2 at 2.74, 4 at 2.76 and 4 at 2.79 Å) and 2 Ag at 2.78 Å [cuboctahedron]", "Pd1": "3 Rh (1 at 2.74 and 2 at 2.79 Å), 7 Pd (2 at 2.75, 1 at 2.76 and 4 at 2.78 Å) and 2 Ag at 2.79 Å [cuboctahedron]", "Pd2": "2 Rh at 2.76 Å, 3 Ag (2 at 2.76 and 1 at 2.81 Å) and 7 Pd (1 at 2.76, 4 at 2.78 and 2 at 2.82 Å) [cuboctahedron]", "Ag": "10 Pd (4 at 2.76, 4 at 2.79 and 2 at 2.81 Å) and 2 Rh at 2.78 Å [cuboctahedron]"}, "lowest_mixture_of_other_formulas": [{"formula": "Pd", "share_of_atoms": 0.5}, {"formula": "PdAg", "space_group": "R-3m", "share_of_atoms": 0.333, "formation_energy_eV_per_atom": -0.076, "structure_is_from": "the Materials Project"}, {"formula": "Rh", "share_of_atoms": 0.167}], "energy_above_that_mixture_meV_per_atom": 75}, "structure": {"origin_choice": 2, "cell": {"a": 5.553, "b": 7.872, "c": 16.634}, "sites": [["Rh", "8a", 0.125, 0.125, 0.125], ["Pd", "16g", 0.125, 0.125, 0.29], ["Pd", "16g", 0.125, 0.125, 0.456], ["Ag", "8b", 0.125, 0.125, 0.625]], "relaxed_in": "r²SCAN", "before_relaxation": {"source": "a calculated one from the Alexandria database", "space_group": "Fddd", "origin_choice": 2, "cell": {"a": 5.628, "b": 7.925, "c": 16.714}, "sites": [["Rh", "8a", 0.125, 0.125, 0.125], ["Pd", "16g", 0.125, 0.125, 0.2889], ["Pd", "16g", 0.125, 0.125, 0.4554], ["Ag", "8b", 0.125, 0.125, 0.625]]}}, "run_times": {"relaxation_and_ground_state": ["The learned potential PET-MAD, first guess at the structure, which DFT may not use (12 atoms): 9 s on 4 vCPUs (AMD EPYC).", "r²SCAN single point, 5 runs (12 atoms): from 15 s (189 k-points, light settings) to 42 s (189 k-points, spin-polarised, light settings) on 4 vCPUs (Intel Xeon), summing to 2.4 min.", "r²SCAN single point, 10 runs (spin-polarised): from 12 s (12 atoms, 240 k-points, light settings) to 3.4 min (24 atoms, 180 k-points, light settings) on 16 vCPUs (Intel Xeon), summing to 13 min.", "r²SCAN relaxation, 2 runs (spin-polarised): 60 s (12 atoms, 240 k-points, 5 steps) and 81 s (24 atoms, 120 k-points, 4 steps) on 16 vCPUs (Intel Xeon).", "r²SCAN single point with band energies (12 atoms, 495 k-points, bands at 206 k-points, spin-polarised): 63 s on 16 vCPUs (Intel Xeon).", "Together these used 4.5 vCPU-hours."]}}